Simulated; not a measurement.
{"formula": "CaCoH3", "space_group": "Pm-3m", "property": "relaxed structure and formation energy", "method": {"name": "r²SCAN", "program": "dft", "known_error": "On compounds other than oxides and halides in our tests, it missed measured formation enthalpies by 0.06 eV per atom and volumes by 1.6% on average. Its competing phases and elements may have used any of our builds. Put on one zero, their energies agreed within 0.13 meV per atom in nine of ten, but about one magnetic run in fifty ended in another state."}, "notes": ["A learned potential took the relaxation's first steps, and DFT finished it. No distortion of lower symmetry was looked for, except any that an order of spins or orbitals brings, so the crystal may be unstable against one.", "The hull is built from a list of measured and predicted phases of these elements, in the same method. Most of those were relaxed by a learned potential and then loosely by DFT, which in a few left the potential's cell as it was.", "In our tests the cohesive energies of 22 transition metals missed by 0.4 eV per atom on average, and a compound carries its elements' errors in proportion.", "The formation energy leaves out zero-point energy, which matters with so much hydrogen.", "The formation energy is relative to fcc Ca, ferromagnetic fcc Co (lower in r²SCAN than its usual form) and H₂ molecules.", "Our list of phases has no other structure of this formula, so none was compared.", "Its gap is called direct or indirect in the zone of the magnetic cell, which is twice as large as the crystal's primitive cell and folds its bands.", "r²SCAN can choose the wrong magnetic order, or give one to a crystal that really has none.", "r²SCAN puts the magnetic metals Cr, Fe and Co too low in energy beside many of their compounds, so this crystal's energy above the hull may be too high."], "caution": "Some of these results are doubtful; see the notes after them.", "values": {"formation_energy_eV_per_atom": -0.517, "energy_above_hull_meV_per_atom": 5, "cohesive_energy_eV_per_atom": 3.28, "band_gap_eV": 1.97, "gap_is_direct": false, "least_direct_gap_eV": 2.01, "density_g_per_cm3": 3.87, "volume_Å3_per_atom": 8.75, "magnetic_order": "antiferromagnetic", "kind_of_order_is_decided_in_this_method": true, "net_moment_μB_per_formula_unit": 0.0, "dimensions_of_bonding": 3, "is_polar": false, "nearest_neighbours_Å": {"Co–H": 1.76, "Ca–H": 2.49}, "neighbours": {"Ca": "12 H at 2.49 Å [CaH₁₂ cuboctahedron]", "Co": "6 H at 1.76 Å [CoH₆ octahedron]", "H": "2 Co at 1.76 Å (180° apart) and 4 Ca at 2.49 Å"}, "shortest_distances_of_other_pairs_Å": {"Ca–Co": 3.05, "Ca–Ca": 3.52, "Co–Co": 3.52}, "lowest_mixture_of_other_formulas": [{"formula": "Ca2CoH6", "space_group": "Fm-3m", "share_of_atoms": 0.9, "formation_energy_eV_per_atom": -0.581, "structure_is_by_analogy": true}, {"formula": "Co", "share_of_atoms": 0.1}], "energy_above_that_mixture_meV_per_atom": 5}, "structure": {"cell": {"a": 3.523}, "sites": [["Ca", "1a", 0, 0, 0], ["Co", "1b", 0.5, 0.5, 0.5], ["H", "3c", 0, 0.5, 0.5]], "relaxed_in": "r²SCAN", "before_relaxation": {"source": "a calculated one from the Open Quantum Materials Database", "space_group": "Pm-3m", "cell": {"a": 3.469}, "sites": [["Ca", "1a", 0, 0, 0], ["Co", "1b", 0.5, 0.5, 0.5], ["H", "3c", 0, 0.5, 0.5]]}}, "notes_on_the_results": {"notes": ["Through its 12 H, Ca shares faces with 6 Ca and 8 Co, and corners with 12 Ca. Through its 6 H, Co shares faces with 8 Ca, and corners with 6 Co (Co–H–Co 180°).", "The relaxed crystal is itself among the listed phases, one built by analogy with a form of CaNiH₃.", "Without a U, the gap in r²SCAN of a compound with moments on an open d shell can be several times too narrow."]}, "run_times": {"relaxation_and_ground_state": ["The learned potential PET-OMat, first guess at the structure, which DFT may not use (5 atoms): 10 s on 4 vCPUs (AMD EPYC).", "r²SCAN single point, 9 runs: from 4 s (5 atoms, 256 k-points, spin-polarised) to 11 s (10 atoms, 432 k-points, spin-polarised) on 4 vCPUs (Intel Xeon), summing to 82 s.", "r²SCAN relaxation, 3 runs (spin-polarised, 6 steps): from 11 s (10 atoms, 175 k-points) to 14 s (5 atoms, 864 k-points) on 4 vCPUs (Intel Xeon), summing to 38 s.", "r²SCAN single point with band energies, 3 runs (10 atoms, 432 k-points, spin-polarised): from 12 s (bands at 6 k-points) to 18 s (bands at 48 k-points) on 4 vCPUs (Intel Xeon), summing to 45 s.", "Together these used 12 vCPU-minutes."]}}